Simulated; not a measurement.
{"formula": "V3Fe", "space_group": "Pm-3n", "property": "vacancy", "of": {"defect": "V vacancy", "charge": 0}, "method": {"name": "r²SCAN supercell, relaxed in a fixed cell", "program": "dft", "known_error": "In 25 pure metals the vacancy's energy was 0.3 eV from the measured one on average and up to 1.1 eV off; no alloy or metallic compound was checked, and of magnetic compounds only two oxides, whose O vacancies were 0.3 and 0.9 eV too high."}, "notes": ["It is in an antiferromagnetic supercell of 64 atoms that repeats every 9.3 Å.", "In the compound the chemical potential of V is at most its element's, and wherever it is lower, the vacancy costs less by as much.", "The remaining notes are on the crystal's structure and ground state.", "A real form can lie above another if it is made at high pressure or temperature. DFT can also misrank two forms, as r²SCAN puts rutile above anatase, and hcp Co above bcc.", "r²SCAN puts the magnetic metals Cr, Fe and Co too low in energy beside many of their compounds, so one that has been made can seem unstable, most of all where that element is among its competing phases.", "r²SCAN can give a metal moments that are too large, or that the real one lacks, and can choose the wrong order."], "values": {"formation_energy_with_its_atom_put_in_its_element_eV": 3.36, "the_same_with_no_atom_moved_eV": 3.64, "element_as": "bcc V (space group Im-3m)", "change_of_net_moment_muB": 0.0}, "structure": {"cell": {"a": 4.64}, "sites": [["V", "6c", 0.25, 0, 0.5], ["Fe", "2a", 0, 0, 0]], "relaxed_in": "r²SCAN", "starting_structure": "a calculated one from the Materials Project"}, "ground_state": {"method": "r²SCAN", "program": "dft", "energy_above_hull_meV_per_atom": 13, "magnetic_order": "antiferromagnetic"}, "notes_on_the_results": {"notes": ["Relaxing moves the nearest atoms: 2 V by 0.26 Å inwards; 4 Fe by 0.03 Å inwards.", "A learned potential (PET-OMat) gave DFT its first guess, and found no other low minimum by pushing the atoms around this vacancy.", "The remaining notes are on the crystal's structure and ground state.", "The crystal lies 13 meV per atom above another structure of this formula, one built by analogy with a form of Mn₃Fe, in space group P4/mmm."]}, "run_times": {"this_property": ["The learned potential PET-OMat, relaxations of a supercell with a vacancy (63 atoms, 1 defect position): 48 s on 16 vCPUs (AMD EPYC).", "r²SCAN relaxation in a fixed cell, 2 runs (3×3×3 k-mesh, spin-polarised): 3.1 min (63 atoms, 5 steps) and 3.9 min (64 atoms, 4 steps) on 16 vCPUs (AMD EPYC).", "r²SCAN single point, 3 runs (spin-polarised): from 27 s (16 atoms, 1,024 k-points) to 15 min (63 atoms, 256 k-points) on 16 vCPUs (AMD EPYC), summing to 17 min.", "r²SCAN single point (16 atoms, 108 k-points, spin-polarised): 21 s on 4 vCPUs (AMD EPYC).", "Together these used 6.7 vCPU-hours.", "Its runs, timed or not, include those on the perfect crystal, but not any shared ones behind its element's energy."]}}